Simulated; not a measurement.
{"formula": "BaNi6Al12", "space_group": "R-3m", "property": "plasma frequency and Fermi velocity", "method": {"name": "r²SCAN", "program": "The DFT code and BoltzTraP2 26.3.1", "known_error": "In our tests on 28 metals, its plasma frequencies missed the measured ones by 13% in the median and were mostly too high, most of all in the magnets Fe and FeSn, at 1.7 and 2.6 times the measured."}, "notes": ["BoltzTraP2 interpolated the bands from 595 irreducible k-points. The sums over the Fermi surface are at 300 K, without spin–orbit coupling. The plasma frequency is Drude's, unscreened. All electrons are taken to have one mean free path λ, which isn't calculated. Correlations that make electrons heavier are left out."], "values": {"plasma_frequency_eV": 3.38, "rms_fermi_velocity_1e5_m_per_s": 5.6, "resistivity_times_mean_free_path_1e-16_ohm_m2": 25.6, "lowest_plasma_frequency_eV": 3.18, "highest_plasma_frequency_eV": 3.75, "resistivity_times_mean_free_path_along_best_axis_1e-16_ohm_m2": 22.5, "resistivity_times_mean_free_path_along_worst_axis_1e-16_ohm_m2": 27.5}, "structure": {"cell": {"a": 11.032, "c": 8.41}, "sites": [["Ba", "3a", 0, 0, 0], ["Ni", "18h", 0.1397, 0.8603, 0.599], ["Al", "18g", 0.3762, 0, 0.5], ["Al", "18h", 0.0903, 0.9097, 0.342]], "relaxed_in": "r²SCAN", "starting_structure": "a calculated one from the Alexandria database"}, "ground_state": {"method": "r²SCAN", "program": "dft", "energy_above_hull_meV_per_atom": 88, "magnetic_order": "none"}, "notes_on_the_results": {"notes": ["The plasma frequency is 3.18 eV in the ab plane and 3.75 along c, with a root mean square of 3.38. On their own k-mesh, these sums have 0.22 states per eV and atom at the Fermi level.", "The resistivity times λ is 27.5 × 10⁻¹⁶ Ω m² in the ab plane and 22.5 along c, with a harmonic mean of 25.6."]}, "run_times": {"this_property": ["r²SCAN single point with band energies, 7 runs (19 atoms, 180 k-points): from 9 s (bands at 94 k-points) to 1.9 min (bands at 320 k-points) on 16 vCPUs, summing to 4.8 min.", "BoltzTraP2, band interpolation and Boltzmann transport, 4 runs (19 atoms): from 4 s (6 bands, 44 irreducible k-points) to 5 s (7 bands, 595 irreducible k-points) on 4 vCPUs (AMD EPYC), summing to 18 s.", "Together these used 77 vCPU-minutes."]}}